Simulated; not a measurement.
{"formula": "CoTa3(PO4)6", "space_group": "P1", "property": "Bader charges", "method": {"name": "r²SCAN+U (U = 2.3 eV on Co), with Bader's analysis of the density", "program": "our DFT code", "known_error": "In our tests on over 100 crystals, our DFT code's and VASP's mean charges of an element differed by 0.01 e in the median, and by about 0.3 e at most, in perchlorates, where our DFT code's match a calculation with all the electrons."}, "notes": ["Sites are numbered by element in the order of the structure's list, and are given only where an element's atoms differ by 0.05 e or more.", "A Bader charge is not an oxidation state: in a salt it's usually smaller, and in an alloy it also counts how the atoms share the space.", "Our own script averages the atoms' charges, and gives any maximum of the density on a bond between two like atoms of a non-metal or metalloid to those atoms.", "The values leave out spin–orbit coupling.", "The remaining notes are on the crystal's structure and ground state.", "In our tests on oxides, the gap in r²SCAN with a U missed measured ones by 0.5 eV on average, and was about as often too wide as too narrow.", "r²SCAN+U can choose the wrong magnetic order, or give one to a crystal that really has none.", "With a U, an order of the d orbitals can distort a crystal far more than it really does."], "caution": "The crystal's structure or ground state is in some doubt; see the notes after the results.", "values": {"mean_charges_e": {"Co": 1.97, "Ta": 3.18, "P": 3.92, "O": -1.46}, "charges_of_unlike_sites_e": {"O1": -1.43, "O2": -1.5, "O3": -1.47, "O4": -1.48, "O5": -1.48, "O6": -1.44, "O7": -1.44, "O8": -1.47, "O9": -1.46, "O10": -1.45, "O11": -1.44, "O12": -1.46, "O13": -1.45, "O14": -1.47, "O15": -1.47, "O16": -1.44, "O17": -1.46, "O18": -1.45, "O19": -1.44, "O20": -1.5, "O21": -1.46, "O22": -1.48, "O23": -1.44, "O24": -1.47}, "mean_basin_volumes_Å3": {"Co": 7.3, "Ta": 8.9, "P": 2.8, "O": 16.3}}, "structure": {"cell": {"a": 8.606, "b": 8.613, "c": 8.908, "alpha": 118.64, "beta": 90.25, "gamma": 119.93}, "sites": [["Co", "1a", 0, 0, 0], ["Ta", "1a", 0.2152, 0.4291, 0.6481], ["Ta", "1a", 0.4992, 0.9967, 0.4967], ["Ta", "1a", 0.7146, 0.4271, 0.1423], ["P", "1a", 0.1089, 0.4872, 0.3126], ["P", "1a", 0.318, 0.2056, 0.8225], ["P", "1a", 0.3802, 0.2045, 0.3138], ["P", "1a", 0.6134, 0.9314, 0.8255], ["P", "1a", 0.8241, 0.9309, 0.3134], ["P", "1a", 0.8902, 0.5024, 0.8221], ["O", "1a", 0.0727, 0.5137, 0.796], ["O", "1a", 0.1083, 0.3144, 0.1513], ["O", "1a", 0.1409, 0.4931, 0.4861], ["O", "1a", 0.1565, 0.0464, 0.8449], ["O", "1a", 0.2037, 0.049, 0.1542], ["O", "1a", 0.2692, 0.7078, 0.3518], ["O", "1a", 0.2779, 0.3487, 0.7963], ["O", "1a", 0.3573, 0.3448, 0.4886], ["O", "1a", 0.3613, 0.0872, 0.6525], ["O", "1a", 0.4359, 0.0757, 0.3462], ["O", "1a", 0.4444, 0.7208, 0.7964], ["O", "1a", 0.5019, 0.3633, 0.9838], ["O", "1a", 0.5516, 0.3601, 0.2853], ["O", "1a", 0.5681, 0.9262, 0.6552], ["O", "1a", 0.6173, 0.1176, 0.9862], ["O", "1a", 0.6409, 0.9074, 0.3501], ["O", "1a", 0.7276, 0.2907, 0.6508], ["O", "1a", 0.7956, 0.9502, 0.8515], ["O", "1a", 0.8099, 0.7311, 0.2848], ["O", "1a", 0.8399, 0.9472, 0.1545], ["O", "1a", 0.8623, 0.4772, 0.9823], ["O", "1a", 0.8972, 0.6886, 0.8453], ["O", "1a", 0.9238, 0.4742, 0.2858], ["O", "1a", 0.9901, 0.1282, 0.4882]], "relaxed_in": "r²SCAN+U (U = 2.3 eV on Co)", "starting_structure": "a guess, made by putting other elements into another crystal's structure, and relaxing or resizing it with learned potentials"}, "ground_state": {"method": "r²SCAN+U", "program": "our DFT code", "energy_above_hull_meV_per_atom": 0, "magnetic_order": "ferromagnetic", "kind_of_order_is_decided_in_this_method": false}, "notes_on_the_results": {"notes": ["The basins leave out 7% of the cell, where the density is under 0.001 electrons per bohr³.", "The remaining notes are on the crystal's structure and ground state.", "The crystal's structure is within 0.1 Å of space group R3.", "The crystal's relaxation began in space group R3 with 34 atoms in the primitive cell, and didn't keep that symmetry.", "The magnetic order is undecided, since the lowest states are too close to rank with confidence. The spins lie 8.6 Å or more apart and hardly couple, so they would be paramagnetic at all but the lowest temperatures."]}, "run_times": {"this_property": ["Our DFT code, r²SCAN+U single point with Bader charges (34 atoms, 108 k-points, spin-polarised): 3.0 min on 16 vCPUs (AMD EPYC)."]}}